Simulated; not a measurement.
{"material": "amorphous Ta₉₁Ti₉ oxide", "nominal_atomic_percent": {"O": 71.06, "Ta": 26.34, "Ti": 2.6}, "how_its_cells_were_made": "The learned potential PET-MAD-S 1.6 cooled 6 melts of about 99 atoms (starting temperature 3700 to 4500 K) at 81 to 99 K/ps, with its pressure corrected to DFT's, to 45% of their starting temperature, and then to 300 K in a few ps. VASP, in r²SCAN+rVV10 without spin, then relaxed each glass's atoms and volume at 0 K. Springs kept the hot anions from pairing. So fast a quench leaves more disorder than a real glass has, and the composition may really crystallise or unmix.", "cell": "Number 2 of 6. One cell's values scatter about the glass's.", "atoms_in_the_cell": {"O": 69, "Ta": 26, "Ti": 2}, "structure": {"method": "A learned potential's quench, last relaxed in r²SCAN+rVV10 by our DFT code.", "cubic_cell_side_angstrom": 10.897, "positions_angstrom": {"O": [[3.32, 6.0, 9.06], [3.31, 9.98, 8.3], [1.07, 7.18, 2.62], [6.03, 7.03, 8.34], [8.33, 8.5, 7.29], [2.99, 9.27, 2.66], [4.32, 6.29, 3.58], [2.88, 7.35, 0.41], [4.41, 8.97, 4.69], [10.8, 5.52, 4.15], [6.72, 0.09, 10.7], [1.95, 3.67, 10.4], [7.46, 7.04, 3.39], [5.17, 4.37, 8.45], [0.82, 0.34, 9.16], [6.65, 10.83, 2.44], [5.03, 8.7, 10.41], [10.26, 1.76, 0.36], [9.95, 8.41, 4.55], [6.56, 8.13, 5.65], [8.2, 10.45, 4.86], [8.72, 5.89, 8.28], [0.76, 8.87, 8.21], [0.7, 9.47, 0.48], [8.53, 2.08, 9.58], [9.07, 10.26, 9.45], [2.05, 9.08, 5.88], [2.87, 4.89, 6.64], [10.38, 4.04, 6.35], [4.33, 10.62, 1.08], [6.93, 3.45, 10.83], [2.58, 5.08, 1.84], [4.38, 4.61, 0.19], [0.66, 5.85, 0.27], [0.64, 5.58, 8.38], [7.06, 2.1, 4.67], [8.35, 5.95, 5.55], [4.62, 2.59, 6.13], [9.54, 6.53, 2.24], [5.52, 8.44, 2.37], [3.98, 7.62, 7.16], [8.81, 3.97, 4.04], [6.2, 9.83, 8.17], [3.56, 3.79, 3.86], [1.88, 1.38, 0.75], [5.9, 5.66, 6.09], [1.49, 2.93, 5.54], [6.11, 5.74, 1.54], [4.76, 2.79, 1.94], [7.87, 0.64, 7.18], [6.04, 1.83, 8.56], [5.71, 0.11, 5.87], [9.93, 1.58, 4.48], [1.27, 2.66, 8.24], [4.15, 1.92, 10.46], [7.23, 3.43, 6.74], [2.7, 0.57, 5.93], [8.17, 2.26, 1.9], [1.06, 10.32, 3.75], [8.54, 5.44, 0.05], [10.89, 10.76, 6.29], [7.52, 8.31, 0.69], [10.03, 4.14, 1.57], [3.38, 1.01, 3.51], [6.03, 4.37, 3.64], [10.04, 7.66, 9.97], [10.28, 3.81, 9.87], [9.43, 10.77, 2.77], [0.92, 3.52, 3.12]], "Ta": [[10.7, 9.42, 9.71], [4.37, 5.79, 7.38], [1.87, 8.38, 1.53], [8.88, 3.22, 0.36], [7.63, 0.61, 9.12], [1.61, 10.33, 7.26], [4.56, 4.69, 2.34], [6.02, 9.63, 0.93], [2.61, 5.42, 10.69], [3.64, 1.38, 1.34], [5.54, 7.59, 3.99], [5.38, 3.24, 9.9], [7.52, 6.85, 7.16], [7.74, 6.62, 1.41], [7.22, 4.23, 5.03], [7.93, 0.99, 3.24], [10.26, 10.34, 4.47], [0.53, 5.25, 2.26], [10.08, 5.77, 9.63], [3.22, 2.38, 4.94], [1.15, 4.15, 7.21], [7.13, 9.89, 6.28], [4.73, 8.77, 8.57], [2.89, 10.06, 4.46], [0.82, 2.08, 10.16], [10.56, 3.34, 4.54]], "Ti": [[9.35, 6.78, 4.11], [6.29, 1.85, 6.59]]}}, "density": {"method": "The volume that VASP's r²SCAN+rVV10 gave after the learned potential's quench.", "known_error": "It was 4% from the measured density (root mean square) in 45 oxide glasses and dense films.", "g_per_cm3": 7.58}, "thermal_conductivity": {"method": "Calculated by the harmonic theory of Allen and Feldman, in r²SCAN+rVV10 without spin, by our plane-wave PAW DFT code. That relaxed the cell's atoms again at its volume, to 0.003 eV/Å, and found its force constants by perturbation theory, at 500 eV and Γ. They were interpolated to 4×4×4 wavevectors, with the long-ranged forces of the Born charges. A mode's diffusivity sums its couplings to the others by the heat flux, and we gave that sum's delta function a Gaussian's standard deviation of 1.2 meV, which is four spacings of the lower half of the modes. The modes have Bose–Einstein statistics, and the structure is frozen at every temperature. Anharmonicity, the long free paths of sound waves, any electrons' heat and a film's interfaces are left out.", "known_error": "It usually reads low, and it failed its check on films. For about 55 bulk oxide glasses at room temperature, it gave a median 0.8 of the measured value, and 0.65 to 1.1 for eight in ten. About a quarter of those were measured as diffusivities, which we multiplied by our own heat capacities. For 19 oxide and nitride films the median was 0.8 too, but that range was 0.5 to 1.6, and it predicted the changes between one laboratory's films no better than assuming none. In–Zn and In–Ga–Zn oxides read 0.45 to 0.75, and no oxide of Hf or Zr could be checked. Other temperatures are nearly unchecked, and the cold values can be much lower still, as Si₃N₄'s was at 100 K.", "at_300_k_w_per_m_k": 0.738, "along_x_y_and_z_at_300_k_w_per_m_k": [0.752, 0.744, 0.72], "by_temperature_w_per_m_k": {"100 K": 0.382, "150 K": 0.516, "200 K": 0.613, "250 K": 0.685, "300 K": 0.738, "400 K": 0.808, "500 K": 0.85, "600 K": 0.875}}, "dielectric_response": {"method": "Perturbation theory in r²SCAN+rVV10 by our DFT code, on a shifted 2×2×2 mesh, with the ions' part from the harmonic modes at Γ. One soft mode can dominate that part in a cell.", "known_error": "These weren't themselves checked against measurements. In 356 oxide cells both constants were a median 2% above those of a method in VASP, whose static constant erred by about 25% against measured oxides. That one was 1.6 to 1.8 times too high for five of nine films with much La or Zr, and only 0.4 to 0.6 of the four highest measured constants, those of Nb₂O₅, SrTa₂O₆, LaLuO₃ and a bismuth borate.", "electronic_dielectric_constant": 4.54, "static_dielectric_constant": 23.2, "mean_born_charges_e": {"O": -2.55, "Ta": 6.37, "Ti": 5.04}}, "run_times": ["r²SCAN+rVV10 relaxation, perturbation theory with a field and Allen–Feldman sums in our DFT code (97 atoms): 534 s on 16 vCPUs (AMD EPYC)."]}